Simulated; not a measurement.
{"formula": "K2PdBr4", "space_group": "P4/mmm", "property": "Seebeck coefficient against doping and temperature", "of": {"carriers": "holes"}, "method": {"name": "Boltzmann equation at a constant relaxation time, on HSE06's bands with spin–orbit coupling", "program": "The DFT code and BoltzTraP2 26.3.1", "known_error": "In our only tests with gaps over 1 eV in r²SCAN, on three oxides and TiCoSb, whose gaps reach 2.2 eV, it fell short of all 14 measured coefficients, typically by a third. Our tests had bands that were fitted to HSE06's levels at fewer k-points."}, "notes": ["Each mass is that of one parabolic band with as many holes and the same conductivity or Seebeck coefficient.", "The values without an axis are for grains of all orientations side by side.", "While one sign of carrier conducts, the coefficient depends on how the relaxation time changes with energy, and not on its length. The second set of values has scattering in proportion to the density of states, which in doped crystals missed measurements by more, nearly always falling short, and sometimes had the wrong sign.", "Doping only moves the Fermi level in the static crystal's bands, which is crude at 10²¹ per cm³. Phonon drag and polarons are left out, and whether the crystal can be so doped or so heated isn't calculated.", "The remaining notes are on the crystal's structure and ground state.", "In our tests on compounds of Rh, Ir, Pd, Pt or Au with oxygen or a halogen, the gap in r²SCAN+rVV10 was typically 30 to 50% narrower than HSE06's, which may itself be too wide."], "caution": "Some of these results are doubtful; see the notes after them.", "structure": {"cell": {"a": 7.362, "c": 4.205}, "sites": [["K", "2e", 0, 0.5, 0.5], ["Pd", "1a", 0, 0, 0], ["Br", "4j", 0.2358, 0.2358, 0]], "relaxed_in": "r²SCAN+rVV10", "starting_structure": "a measured one from the Crystallography Open Database"}, "values": {"net_doping_per_cm3": [1e+18, 1e+19, 1e+20, 1e+21], "seebeck_coefficient_microvolt_per_K": {"300 K": [690, 492, 296, 117], "600 K": [768, 570, 372, 180], "900 K": [802, 604, 406, 208]}, "seebeck_coefficient_with_scattering_by_density_of_states_microvolt_per_K": {"300 K": [644, 446, 254, 84], "600 K": [730, 531, 334, 146], "900 K": [771, 573, 375, 180]}, "seebeck_coefficient_by_axis_microvolt_per_K": {"a": {"300 K": [665, 467, 272, 117], "600 K": [784, 585, 389, 209], "900 K": [834, 635, 437, 244]}, "c": {"300 K": [695, 496, 300, 117], "600 K": [766, 567, 369, 175], "900 K": [796, 598, 399, 201]}}, "conductivity_over_relaxation_time_1e18_per_ohm_m_s": {"300 K": [0.0083, 0.083, 0.82, 7.2], "600 K": [0.0069, 0.069, 0.68, 6.3], "900 K": [0.0057, 0.057, 0.57, 5.4]}, "conductivity_over_relaxation_time_by_axis_1e18_per_ohm_m_s": {"a": {"300 K": [0.0019, 0.019, 0.18, 1.3], "600 K": [0.0015, 0.015, 0.15, 1.4], "900 K": [0.0014, 0.014, 0.14, 1.4]}, "c": {"300 K": [0.021, 0.21, 2.1, 19], "600 K": [0.018, 0.18, 1.7, 16], "900 K": [0.014, 0.14, 1.4, 13]}}, "fermi_level_below_the_valence_band_top_eV": {"300 K": [-0.14, -0.08, -0.02, 0.06], "600 K": [-0.35, -0.23, -0.11, 0.03], "900 K": [-0.57, -0.39, -0.21, -0.02]}, "conductivity_mass_in_electron_masses": {"300 K": [3.4, 3.4, 3.5, 3.9], "600 K": [4.1, 4.1, 4.1, 4.4], "900 K": [4.9, 4.9, 4.9, 5.3]}, "seebeck_mass_in_electron_masses": {"300 K": [4.6, 4.6, 4.6, 4.3], "600 K": [4.2, 4.2, 4.2, 4.0], "900 K": [3.6, 3.6, 3.6, 3.4]}, "highest_power_factor_over_relaxation_time_1e10_W_per_m_K2_s": {"300 K": 11, "600 K": 21, "900 K": 23}, "doping_at_that_power_factor_per_cm3": {"300 K": 5e+20, "600 K": 1e+21, "900 K": 1e+21}, "seebeck_coefficient_at_that_power_factor_microvolt_per_K": {"300 K": 162, "600 K": 180, "900 K": 208}, "gap_of_these_bands_eV": 2.42}, "ground_state": {"method": "r²SCAN+rVV10", "program": "dft", "energy_above_hull_meV_per_atom": 0, "magnetic_order": "none"}, "notes_on_the_results": {"notes": ["HSE06's levels were calculated at every k-point. A rough fit to them, from r²SCAN's bands, served only to choose the first of those k-points.", "The bands have a gap of 2.42 eV, against a gap of 1.29 eV in r²SCAN with spin–orbit coupling.", "Within 0.3 eV of their top, the valence bands have maxima at M (one valley), at Γ (one valley, 0.11 eV lower) and at Z (one valley, 0.12 eV lower). Valleys with a barrier of under 15 meV between them count as one. Where two bands cross, the interpolation can make the crossing look like a valley.", "The sums count the calculated bands' states within 1.2 eV of the band edges, with BoltzTraP2's limit on the Fermi function's argument (fd._FD_XMAX) set to 60. For the second set, our script finds the mean squared velocity at each energy in bins of 0.005 meV, on up to eight randomly shifted k-meshes.", "BoltzTraP2 interpolated the bands from 123 k-points that symmetry leaves distinct, and misses further points near the edges by about 1 meV. As a check, the sums were repeated with those further points in the interpolation, with other random shifts. That changes the given tables of Seebeck coefficients and conductivities by 1% or less, with a coefficient's size taken as at least 86 μV/K and at most 500.", "The highest power factor is sought among the dopings of 10¹⁷ to 10²¹ per cm³ that give the coefficient the carriers' own sign, and leave the Fermi level within 0.5 eV of the gap. At 600 and 900 K it is still rising at one of those limits."]}, "run_times": {"this_property": ["r²SCAN single point, 2 runs (7 atoms): 6 s (54 k-points) and 8 s (160 k-points) on 4 vCPUs (AMD EPYC).", "r²SCAN single point with band energies, 3 runs (7 atoms, 54 k-points): from 6 s (bands at 7 k-points) to 10 s (bands at 46 k-points) on 4 vCPUs (AMD EPYC), summing to 23 s.", "r²SCAN+SOC single point with band energies, 3 runs (7 atoms, 54 k-points): from 6 s (bands at 27 k-points) to 20 s (bands at 86 k-points) on 16 vCPUs, summing to 38 s.", "r²SCAN+SOC single point with band energies, 2 runs (7 atoms, 54 k-points): 17 s (bands at 9 k-points) and 22 s (bands at 4 k-points) on 4 vCPUs (Intel Xeon).", "Gaussian-process model of a hybrid's correction to the bands, 4 runs: 1 s each on 4 vCPUs (AMD EPYC), summing to 4 s.", "HSE06+SOC single point with band energies, 3 runs (7 atoms, 45 k-points, light settings): from 76 s (bands at 12 k-points) to 87 s (bands at 18 k-points) on 16 vCPUs (Intel Xeon), summing to 4.1 min.", "HSE06+SOC single point with band energies, 2 runs (7 atoms, 45 k-points, light settings): 96 s (bands at 7 k-points) and 8.2 min (bands at 152 k-points) on 16 vCPUs (Intel Xeon).", "BoltzTraP2, band interpolation and Boltzmann transport, 2 runs (7 atoms, 9 bands): 20 s (159 irreducible k-points) and 21 s (123 irreducible k-points) on 4 vCPUs (AMD EPYC).", "BoltzTraP2, band interpolation and search for valleys (7 atoms, 9 bands, 123 irreducible k-points): 3 s on 4 vCPUs (AMD EPYC).", "Together these used 4.0 vCPU-hours."]}}